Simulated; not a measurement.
{"material": "amorphous SiO₂/largely crystalline HfO₂ with an oxide layer of 50% Dy and 50% Ge", "family": "dipole layers between amorphous silica and largely crystalline hafnia", "design": {"dopant": "Ge", "codopant": "Dy", "share": 50}, "added_cations_1e14_per_cm2": {"Dy": 3.63, "Ge": 3.63}, "method": "Learned potentials made this structure. NEP89 quenched the two films, and PET-MAD relaxed them, and then, with every mass set to 25 u, melted the middle of the stack at 5000 K, held it at 3200 K for 4.5 ps, cooled it to 1400 K in 9 ps and then to 100 K, and relaxed it. r²SCAN in our DFT code at 500 eV (PAW, Γ point, dipole correction) then relaxed it for up to 12 steps, towards 0.12 eV/Å. Atoms tagged 0 stayed where the potentials put them, and those tagged 2 moved as one body. The undoped stacks' and crystalline oxides' values were calculated beforehand in our DFT code, with the same PAW files. A threshold shift is the vacuum step of a blank, which is the same stack with a layer of HfO₂, less this stack's. The learned potential is poor for open 4f shells, so it melted Y in place of Dy, and only the DFT relaxation tells the two apart. There Dy is trivalent, with its 4f electrons held in the core, so their levels are left out of the gap.", "check_against_measurements": "This method missed its check: for six elements, differences between mean shifts were 0.32 V off, where 0.25 was allowed and predicting no change gives 0.44. That supports a large change's direction, and not its size. The other quantities are unchecked. Measured with Dy alone, in other stacks: about −0.25 V from a 1 nm cap, of which an unknown share reached the interface (Van Elshocht et al., Journal of Vacuum Science and Technology B 27, 209, 2009). No measured shift was compared for Ge.", "limits": "There is no silicon channel, gate metal or fixed charge, and the layer was put at the interface by hand. The potentials have no explicit long-range electrostatics. PET-MAD's energies favour large dipoles more than r²SCAN's do, so it probably exaggerates differences between layers. The slab's free faces can set its gap. The melt's height is fixed by an assumed volume for each oxide, which the added thickness mostly repeats.", "note": "This is one small glass. Its step scatters from glass to glass by 0.6 to 1.2 V, depending on the layer, so only the mean of many is a prediction. A state's shares are as our DFT code divides it among the atoms, and another division would give other shares.", "caution": "Some of these results are doubtful; see the notes after them.", "zero_of_the_shifts": "The blank only adds HfO₂ to HfO₂, which should shift nothing, yet its vacuum step lies 0.26 ± 0.05 V from that of the stack with no layer, for an unknown cause. So the zero of these shifts is unsure by about that much, and those from the blank were mostly more negative than the measured ones. This layer's mean shift is negative from the blank and positive from the stack with no layer, so the calculation doesn't show which way it moves a threshold.", "threshold_shift_of_all_cells_V": {"mean": -0.188, "standard_error": 0.068, "cells": 127, "mean_from_the_stack_with_no_layer": 0.074}, "r2SCAN": {"vacuum_step_hafnia_less_silica_eV": -0.572, "slab_gap_eV": 3.696, "highest_filled_state_shares": {"O": 0.96, "Si": 0.0, "Hf": 0.04, "Ge": 0.0, "Dy": 0.0}, "lowest_empty_state_shares": {"O": 0.58, "Si": 0.11, "Hf": 0.09, "Ge": 0.16, "Dy": 0.06}, "threshold_shift_V": -0.704, "largest_force_left_eV_per_angstrom": 0.069, "dopants": {"Dy": {"effective_coordination_number": 5.33, "oxygen_bond_angstrom": 2.239, "share_of_its_oxygens_on_Si": 0.5, "share_of_its_oxygens_on_Hf": 0.6}, "Ge": {"effective_coordination_number": 4.15, "oxygen_bond_angstrom": 1.784, "share_of_its_oxygens_on_Si": 0.24, "share_of_its_oxygens_on_Hf": 0.65}}, "Si_O_Si_bridges": 42, "oxygens_on_one_Si": 12, "O_O_bonds": 0}, "structure_from_the_learned_potentials": {"cell_angstrom": [10.5, 10.5, 29.0], "elements": "O O O O O O Si O Si Si Si O O O O O Si Si Si O O O O O O Si Si Si O O O Si O O O O Si O O O O Si O O O O Si Si O O Si Si O O Si O O O O O Si Si Si Si O O O Si O O O Si O O Hf O O Hf Hf Hf O O O Hf O O O O Hf O O O Hf O O Hf O O O O Hf O Hf O O Hf O O O O O O Hf Hf Hf O Hf Hf O O O Hf Hf O Hf O O O Hf O Hf O O O O O O O O Hf Hf O O Hf O Ge O O O Dy O O Dy O O Ge Dy O O Ge O O O Ge Dy O", "tags": "0100011001001011101011011001110111101000011011110111000011000001101010102222111211211221221221212221112212222111221111111222111212112121212222111111111111111111111111", "positions_angstrom": [[2.609, 7.785, 8.165], [6.639, 5.47, 11.572], [5.663, 5.964, 8.382], [4.306, 8.141, 6.217], [8.296, 1.01, 6.053], [5.454, 7.836, 11.818], [9.797, 3.727, 11.674], [8.242, 5.737, 7.377], [5.286, 4.387, 8.316], [8.713, 4.398, 14.156], [10.488, 8.053, 6.331], [6.395, 3.799, 7.306], [5.607, 2.658, 12.047], [2.153, 3.563, 5.597], [5.473, 3.806, 9.79], [1.286, 9.706, 9.377], [0.969, 5.771, 10.96], [8.825, 5.439, 5.89], [1.277, 8.147, 8.978], [3.838, 4.085, 7.654], [4.705, 1.049, 10.143], [4.176, 4.862, 11.893], [0.274, 1.742, 5.886], [9.964, 5.351, 11.412], [1.527, 1.394, 14.263], [6.728, 1.001, 6.384], [0.624, 3.317, 6.131], [1.932, 2.553, 13.206], [7.484, 7.065, 9.714], [9.661, 10.465, 10.621], [6.477, 1.127, 8.011], [5.739, 0.246, 9.177], [1.468, 4.529, 10.011], [6.887, 10.084, 10.145], [8.716, 3.172, 15.26], [6.797, 8.0, 7.401], [0.609, 3.314, 9.275], [1.538, 8.068, 5.813], [9.853, 0.628, 8.081], [2.889, 5.972, 6.141], [6.051, 10.086, 5.96], [0.527, 6.33, 13.765], [0.621, 3.002, 12.313], [4.785, 4.361, 5.237], [4.689, 10.433, 12.48], [8.55, 3.569, 12.716], [4.532, 1.408, 11.734], [0.2, 0.409, 9.442], [9.567, 6.902, 5.593], [9.668, 3.238, 10.112], [4.935, 8.902, 13.024], [6.818, 7.081, 11.199], [9.976, 4.324, 5.561], [4.895, 9.647, 8.281], [7.15, 6.618, 8.194], [6.222, 2.207, 5.4], [1.109, 1.779, 9.542], [1.123, 7.196, 10.262], [7.487, 4.775, 5.128], [0.604, 3.731, 7.685], [3.409, 4.463, 6.12], [5.507, 8.925, 6.963], [6.265, 3.812, 5.686], [5.506, 4.199, 11.363], [3.73, 8.062, 13.778], [0.049, 7.833, 7.982], [10.233, 4.953, 14.067], [2.859, 7.511, 6.581], [7.932, 8.143, 11.898], [9.984, 9.557, 5.982], [6.077, 9.06, 14.186], [9.77, 0.587, 6.474], [8.935, 3.599, 21.858], [1.942, 8.85, 21.865], [7.185, 10.264, 22.344], [3.685, 1.204, 23.872], [1.806, 7.771, 17.72], [5.667, 9.276, 16.282], [2.311, 4.266, 16.236], [5.437, 2.351, 23.446], [5.505, 4.693, 18.028], [8.714, 6.859, 18.998], [3.691, 8.895, 23.824], [2.076, 0.706, 16.069], [3.644, 10.033, 20.26], [1.938, 6.128, 22.056], [7.188, 6.454, 23.868], [7.218, 9.775, 20.056], [7.187, 5.013, 22.342], [1.938, 3.6, 21.861], [1.036, 9.342, 15.779], [5.44, 3.597, 21.86], [3.686, 10.263, 22.347], [7.022, 7.846, 16.329], [8.937, 8.848, 21.862], [9.084, 8.562, 19.805], [0.188, 6.454, 23.87], [5.436, 0.876, 22.058], [7.187, 1.205, 23.868], [0.147, 10.157, 20.227], [0.418, 6.218, 18.395], [10.417, 4.994, 20.051], [8.936, 2.351, 23.443], [3.688, 3.646, 23.818], [5.401, 9.902, 18.218], [1.939, 7.599, 23.448], [1.938, 0.878, 22.057], [0.186, 1.206, 23.87], [3.689, 6.452, 23.868], [2.731, 2.439, 16.703], [0.442, 7.669, 19.837], [3.496, 7.566, 19.679], [0.187, 10.265, 22.346], [3.688, 5.013, 22.342], [10.415, 0.864, 18.606], [7.175, 4.556, 20.182], [5.216, 8.696, 19.821], [2.688, 8.054, 15.876], [8.532, 1.586, 19.276], [2.208, 5.229, 18.097], [3.076, 1.984, 12.174], [5.438, 7.6, 23.444], [1.937, 2.351, 23.446], [0.186, 8.896, 23.821], [4.053, 6.126, 18.274], [4.368, 7.816, 16.924], [0.326, 4.543, 16.576], [8.937, 0.875, 22.056], [2.027, 8.994, 19.564], [5.436, 8.848, 21.859], [6.776, 0.843, 18.581], [4.081, 4.888, 20.112], [5.438, 6.125, 22.053], [5.682, 2.262, 19.283], [7.185, 8.897, 23.818], [1.698, 0.07, 18.105], [7.187, 3.648, 23.82], [5.911, 7.08, 18.961], [0.184, 3.647, 23.817], [0.187, 5.015, 22.343], [8.938, 7.6, 23.447], [8.938, 6.127, 22.056], [0.096, 2.836, 18.587], [9.01, 3.631, 19.757], [3.807, 5.561, 15.968], [9.74, 3.225, 16.859], [2.47, 3.817, 14.126], [10.078, 1.451, 16.533], [1.694, 6.502, 14.901], [8.359, 0.943, 14.846], [6.884, 0.596, 16.521], [9.427, 9.574, 17.973], [7.289, 6.062, 17.572], [1.604, 6.019, 12.47], [8.942, 9.451, 15.267], [8.151, 9.936, 11.356], [3.578, 5.776, 13.649], [3.621, 9.982, 15.766], [8.03, 0.276, 12.837], [9.999, 8.767, 16.453], [9.872, 7.058, 16.703], [10.066, 7.551, 13.609], [8.464, 4.068, 17.794], [5.52, 3.953, 19.731], [8.0, 7.73, 14.25], [7.678, 5.543, 14.549]]}, "structure_after_r2SCAN": {"cell_angstrom": [10.5, 10.5, 29.0], "elements": "O O O O O O Si O Si Si Si O O O O O Si Si Si O O O O O O Si Si Si O O O Si O O O O Si O O O O Si O O O O Si Si O O Si Si O O Si O O O O O Si Si Si Si O O O Si O O O Si O O Hf O O Hf Hf Hf O O O Hf O O O O Hf O O O Hf O O Hf O O O O Hf O Hf O O Hf O O O O O O Hf Hf Hf O Hf Hf O O O Hf Hf O Hf O O O Hf O Hf O O O O O O O O Hf Hf O O Hf O Ge O O O Dy O O Dy O O Ge Dy O O Ge O O O Ge Dy O", "tags": "0100011001001011101011011001110111101000011011110111000011000001101010102222111211211221221221212221112212222111221111111222111212112121212222111111111111111111111111", "positions_angstrom": [[2.609, 7.785, 8.165], [6.734, 5.487, 11.598], [5.663, 5.964, 8.382], [4.306, 8.141, 6.217], [8.296, 1.01, 6.053], [5.571, 7.877, 11.721], [9.924, 3.781, 11.679], [8.242, 5.737, 7.377], [5.286, 4.387, 8.316], [8.982, 4.479, 14.188], [10.488, 8.053, 6.331], [6.395, 3.799, 7.306], [5.741, 2.696, 12.027], [2.153, 3.563, 5.597], [5.618, 3.778, 9.748], [1.33, 9.741, 9.307], [1.073, 5.808, 10.917], [8.825, 5.439, 5.89], [1.284, 8.176, 8.962], [3.838, 4.085, 7.654], [4.794, 1.062, 10.13], [4.247, 4.872, 11.698], [0.274, 1.742, 5.886], [10.078, 5.396, 11.392], [1.74, 1.462, 14.192], [6.728, 1.001, 6.384], [0.624, 3.317, 6.131], [2.109, 2.626, 13.14], [7.556, 7.035, 9.69], [9.738, 10.488, 10.604], [6.477, 1.127, 8.011], [5.782, 0.222, 9.169], [1.538, 4.566, 9.951], [6.954, 10.05, 10.101], [9.081, 3.227, 15.242], [6.797, 8.0, 7.401], [0.657, 3.338, 9.271], [1.538, 8.068, 5.813], [9.853, 0.628, 8.081], [2.889, 5.972, 6.141], [6.051, 10.086, 5.96], [0.796, 6.404, 13.708], [0.763, 3.053, 12.28], [4.785, 4.361, 5.237], [4.879, 10.496, 12.469], [8.711, 3.648, 12.761], [4.67, 1.45, 11.71], [0.248, 0.438, 9.413], [9.567, 6.902, 5.593], [9.735, 3.271, 10.132], [5.126, 8.952, 12.947], [6.928, 7.088, 11.179], [9.976, 4.324, 5.561], [4.895, 9.647, 8.281], [7.15, 6.618, 8.194], [6.222, 2.207, 5.4], [1.157, 1.802, 9.506], [1.147, 7.253, 10.255], [7.487, 4.775, 5.128], [0.604, 3.731, 7.685], [3.409, 4.463, 6.12], [5.507, 8.925, 6.963], [6.265, 3.812, 5.686], [5.617, 4.209, 11.307], [3.898, 8.135, 13.655], [0.049, 7.833, 7.982], [10.483, 5.042, 14.009], [2.859, 7.511, 6.581], [8.064, 8.142, 11.839], [9.984, 9.557, 5.982], [6.304, 9.002, 14.067], [9.77, 0.587, 6.474], [9.444, 3.655, 21.702], [2.451, 8.906, 21.709], [7.694, 10.319, 22.188], [4.194, 1.26, 23.717], [2.218, 7.844, 17.589], [6.036, 9.379, 16.159], [2.765, 4.313, 16.12], [5.946, 2.407, 23.29], [5.993, 4.778, 17.833], [9.192, 6.922, 18.848], [4.199, 8.951, 23.668], [2.472, 0.77, 15.942], [4.125, 10.081, 20.101], [2.447, 6.184, 21.9], [7.697, 6.51, 23.712], [7.706, 9.842, 19.892], [7.696, 5.069, 22.186], [2.446, 3.656, 21.705], [1.432, 9.401, 15.644], [5.949, 3.653, 21.704], [4.195, 10.319, 22.191], [7.453, 8.02, 16.226], [9.446, 8.904, 21.706], [9.556, 8.619, 19.66], [0.697, 6.51, 23.714], [5.944, 0.932, 21.902], [7.696, 1.261, 23.712], [0.634, 10.212, 20.076], [0.867, 6.298, 18.255], [10.91, 5.059, 19.892], [9.445, 2.407, 23.288], [4.197, 3.702, 23.662], [5.846, 9.991, 18.088], [2.448, 7.655, 23.292], [2.446, 0.934, 21.901], [0.695, 1.262, 23.715], [4.198, 6.508, 23.713], [3.229, 2.478, 16.499], [0.909, 7.73, 19.705], [3.976, 7.635, 19.501], [0.696, 10.321, 22.19], [4.196, 5.069, 22.186], [10.879, 0.922, 18.477], [7.666, 4.628, 20.023], [5.7, 8.76, 19.675], [3.068, 8.109, 15.731], [8.992, 1.666, 19.115], [2.684, 5.306, 17.939], [3.206, 2.024, 12.085], [5.947, 7.656, 23.288], [2.446, 2.407, 23.29], [0.695, 8.952, 23.666], [4.535, 6.202, 18.115], [4.773, 7.884, 16.76], [0.79, 4.565, 16.418], [9.446, 0.931, 21.9], [2.501, 9.053, 19.42], [5.944, 8.904, 21.703], [7.247, 0.911, 18.413], [4.591, 4.961, 19.948], [5.947, 6.181, 21.898], [6.174, 2.344, 19.095], [7.694, 8.952, 23.662], [2.156, 0.141, 17.95], [7.696, 3.703, 23.664], [6.387, 7.163, 18.769], [0.693, 3.703, 23.661], [0.696, 5.071, 22.187], [9.447, 7.656, 23.291], [9.447, 6.183, 21.9], [0.592, 2.888, 18.464], [9.498, 3.698, 19.623], [4.2, 5.644, 15.715], [10.197, 3.272, 16.762], [2.708, 3.894, 14.003], [10.521, 1.5, 16.416], [1.996, 6.57, 14.795], [8.759, 1.036, 14.718], [7.309, 0.672, 16.355], [9.873, 9.642, 17.83], [7.782, 6.161, 17.374], [1.795, 6.044, 12.376], [9.344, 9.542, 15.104], [8.228, 9.945, 11.311], [3.806, 5.853, 13.478], [4.004, 10.047, 15.612], [8.138, 0.282, 12.79], [10.386, 8.834, 16.294], [10.266, 7.121, 16.542], [10.357, 7.63, 13.492], [8.969, 4.191, 17.686], [6.025, 4.036, 19.537], [8.309, 7.828, 14.162], [7.992, 5.642, 14.655]]}, "notes_on_the_results": {"known_limit": "Where our DFT code holds a lanthanide's 4f shell in the core, it uses pslibrary's PAW files with an added f projector. That projector was set by agreement with VASP, so a repeat in VASP isn't wholly independent. "}, "run_times": ["melt and quench of 2 cells with the learned potential PET-MAD, 64 runs (166 atoms): 1,964 to 5,375 s each on 4 vCPUs (AMD EPYC, Intel Xeon).", "r²SCAN relaxation in our DFT code, 128 runs (166 atoms): 105 to 1,311 s each on 16 vCPUs (AMD EPYC, Intel Xeon).", "HSE06 single point in our DFT code, 4 runs (166 atoms): 472 to 553 s each on 16 vCPUs (AMD EPYC)."]}